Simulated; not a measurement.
{"material": "amorphous SiO₂/largely crystalline HfO₂ with an oxide layer of Tb", "family": "dipole layers between amorphous silica and largely crystalline hafnia", "design": {"dopant": "Tb", "codopant": null, "share": 50}, "added_cations_1e14_per_cm2": {"Tb": 7.26}, "method": "Learned potentials made this structure. NEP89 quenched the two films, and PET-MAD relaxed them, and then, with every mass set to 25 u, melted the middle of the stack at 5000 K, held it at 3200 K for 4.5 ps, cooled it to 1400 K in 9 ps and then to 100 K, and relaxed it. r²SCAN in our DFT code at 500 eV (PAW, Γ point, dipole correction) then relaxed it for up to 12 steps, towards 0.12 eV/Å. Atoms tagged 0 stayed where the potentials put them, and those tagged 2 moved as one body. The undoped stacks' and crystalline oxides' values were calculated beforehand in our DFT code, with the same PAW files. A threshold shift is the vacuum step of a blank, which is the same stack with a layer of HfO₂, less this stack's. The learned potential is poor for open 4f shells, so it melted Y in place of Tb, and only the DFT relaxation tells the two apart. There Tb is trivalent, with its 4f electrons held in the core, so their levels are left out of the gap.", "check_against_measurements": "This method missed its check: for six elements, differences between mean shifts were 0.32 V off, where 0.25 was allowed and predicting no change gives 0.44. That supports a large change's direction, and not its size. The other quantities are unchecked. No measured shift was compared for Tb.", "limits": "There is no silicon channel, gate metal or fixed charge, and the layer was put at the interface by hand. The potentials have no explicit long-range electrostatics. PET-MAD's energies favour large dipoles more than r²SCAN's do, so it probably exaggerates differences between layers. The slab's free faces can set its gap. The melt's height is fixed by an assumed volume for each oxide, which the added thickness mostly repeats.", "note": "This is one small glass. Its step scatters from glass to glass by 0.6 to 1.2 V, depending on the layer, so only the mean of many is a prediction. A state's shares are as our DFT code divides it among the atoms, and another division would give other shares.", "caution": "Some of these results are doubtful; see the notes after them.", "zero_of_the_shifts": "The blank only adds HfO₂ to HfO₂, which should shift nothing, yet its vacuum step lies 0.26 ± 0.05 V from that of the stack with no layer, for an unknown cause. So the zero of these shifts is unsure by about that much, and those from the blank were mostly more negative than the measured ones.", "threshold_shift_of_all_cells_V": {"mean": -0.387, "standard_error": 0.08, "cells": 128, "mean_from_the_stack_with_no_layer": -0.123}, "r2SCAN": {"vacuum_step_hafnia_less_silica_eV": -0.55, "slab_gap_eV": 4.223, "highest_filled_state_shares": {"Si": 0.0, "O": 0.95, "Hf": 0.05, "Tb": 0.0}, "lowest_empty_state_shares": {"Si": 0.02, "O": 0.5, "Hf": 0.15, "Tb": 0.33}, "threshold_shift_V": -1.471, "largest_force_left_eV_per_angstrom": 0.322, "dopants": {"Tb": {"effective_coordination_number": 4.89, "oxygen_bond_angstrom": 2.247, "share_of_its_oxygens_on_Si": 0.52, "share_of_its_oxygens_on_Hf": 0.48}}, "Si_O_Si_bridges": 41, "oxygens_on_one_Si": 14, "O_O_bonds": 0}, "structure_from_the_learned_potentials": {"cell_angstrom": [10.5, 10.5, 29.0], "elements": "Si O O Si O O Si O O O O O O O O O O O Si Si O Si O O O O Si Si O O Si O O Si Si O Si O Si Si O O O O Si Si O O O O O O O Si Si O O O Si Si Si O O Si O O O Si O O O Si O Hf Hf O Hf O O O Hf O O Hf O O O O O O Hf Hf Hf O O O O Hf O Hf Hf O O Hf Hf O O Hf O Hf Hf O Hf O Hf O Hf O O O O O Hf O O Hf O O O Hf O O O O O O O O O O O Hf O Hf O Tb Tb O O O O O Tb O Tb O Tb Tb O O O Tb O Tb", "tags": "11011001011100100110111101100100010001010000011110010010001101101000101011122212211221222112121122221112122112222112111122112212112121122122111211111111111111111111", "positions_angstrom": [[5.528, 9.894, 10.988], [3.427, 6.594, 9.819], [6.627, 9.704, 5.337], [1.534, 0.182, 11.398], [8.403, 8.969, 12.521], [6.718, 4.893, 7.531], [4.509, 2.993, 8.244], [5.857, 2.971, 9.163], [7.6, 8.615, 7.629], [0.159, 2.048, 14.515], [1.296, 6.474, 11.393], [6.656, 9.269, 10.023], [5.556, 5.339, 5.193], [1.045, 4.351, 5.854], [4.276, 10.057, 9.916], [8.348, 3.036, 8.194], [1.243, 9.675, 5.468], [7.504, 4.565, 10.204], [0.274, 6.118, 12.637], [0.204, 8.68, 6.244], [5.292, 8.906, 12.232], [6.704, 1.09, 13.247], [10.193, 2.354, 18.154], [9.384, 5.705, 11.811], [4.457, 6.346, 7.313], [10.045, 3.085, 10.52], [2.93, 6.323, 11.37], [7.862, 9.688, 6.414], [9.864, 2.401, 6.157], [1.649, 1.72, 10.708], [4.021, 10.445, 8.353], [7.293, 3.114, 5.746], [2.915, 6.08, 5.22], [0.491, 2.276, 9.542], [3.371, 5.82, 8.376], [4.822, 3.277, 6.664], [7.117, 3.914, 8.774], [9.169, 9.381, 9.747], [1.555, 5.878, 6.11], [8.068, 5.95, 10.907], [3.652, 4.265, 8.793], [3.831, 10.454, 5.233], [1.917, 5.953, 7.691], [3.85, 1.557, 8.443], [6.113, 4.17, 6.192], [10.259, 0.784, 15.377], [8.111, 7.035, 9.721], [9.974, 9.94, 14.375], [6.446, 0.01, 14.429], [1.891, 1.73, 6.086], [5.171, 9.845, 7.372], [3.539, 4.867, 11.892], [8.015, 0.734, 6.902], [0.844, 2.901, 6.59], [9.264, 10.23, 12.913], [9.223, 9.119, 5.736], [2.683, 10.059, 7.518], [0.941, 3.118, 8.204], [0.095, 9.815, 9.16], [7.869, 8.577, 9.249], [2.395, 0.167, 6.031], [10.486, 7.148, 13.835], [5.97, 0.791, 11.768], [8.362, 2.306, 6.723], [1.327, 9.599, 10.202], [4.749, 7.971, 5.314], [0.517, 7.113, 5.852], [4.431, 6.442, 5.699], [6.85, 6.18, 11.951], [0.293, 8.938, 7.851], [10.482, 0.895, 8.844], [5.069, 9.499, 5.773], [4.932, 0.429, 20.172], [5.876, 2.068, 19.38], [8.746, 7.453, 18.36], [3.608, 9.15, 21.987], [4.725, 7.402, 22.276], [6.09, 0.399, 23.748], [3.595, 4.177, 15.87], [3.606, 5.655, 21.988], [4.723, 0.4, 22.273], [5.059, 3.838, 20.135], [7.734, 8.273, 16.769], [7.388, 9.144, 23.377], [3.608, 2.153, 21.986], [2.209, 8.791, 17.755], [8.858, 5.648, 21.988], [6.134, 2.145, 21.79], [8.533, 0.394, 23.799], [2.207, 5.781, 17.862], [6.081, 9.487, 16.295], [2.14, 9.149, 23.381], [0.92, 5.636, 19.593], [3.284, 3.902, 23.8], [10.035, 5.754, 17.991], [5.113, 2.822, 17.7], [8.532, 3.893, 23.797], [4.722, 3.903, 22.274], [8.537, 7.396, 23.805], [7.385, 2.144, 23.374], [2.677, 0.264, 17.267], [5.438, 8.123, 15.01], [5.371, 5.188, 14.107], [2.137, 2.151, 23.376], [3.453, 7.299, 18.366], [0.841, 3.901, 23.75], [8.859, 9.144, 21.987], [0.958, 9.089, 19.598], [5.007, 8.626, 17.887], [9.977, 7.396, 22.279], [9.973, 3.896, 22.274], [0.888, 9.139, 21.796], [7.388, 5.645, 23.377], [10.199, 0.336, 20.123], [5.915, 9.26, 19.596], [3.289, 7.403, 23.807], [1.081, 2.17, 19.558], [4.754, 5.646, 18.083], [8.337, 1.107, 12.973], [7.694, 5.681, 18.999], [6.136, 9.142, 21.792], [6.096, 7.396, 23.75], [3.362, 3.989, 17.825], [7.775, 4.007, 16.631], [6.091, 3.899, 23.748], [2.137, 5.651, 23.38], [6.538, 0.255, 18.173], [0.884, 2.144, 21.792], [2.172, 3.922, 19.621], [8.891, 3.962, 18.219], [6.135, 5.646, 21.792], [10.15, 8.918, 17.975], [0.885, 5.645, 21.794], [10.15, 4.019, 20.127], [7.778, 8.748, 19.518], [3.283, 0.402, 23.798], [8.857, 2.144, 21.984], [2.095, 0.304, 19.323], [0.846, 7.396, 23.755], [0.842, 0.401, 23.749], [10.135, 7.364, 20.107], [5.907, 5.594, 19.702], [4.966, 7.39, 20.099], [9.973, 0.395, 22.274], [0.956, 4.769, 13.294], [3.685, 9.067, 13.903], [5.612, 4.328, 12.223], [6.226, 2.606, 13.632], [2.376, 2.201, 17.743], [7.75, 2.512, 19.194], [4.159, 10.415, 16.015], [0.002, 0.354, 12.028], [0.572, 8.258, 15.679], [2.576, 10.399, 12.543], [6.801, 7.842, 13.376], [2.508, 7.626, 15.151], [3.138, 5.635, 14.3], [0.222, 2.84, 12.552], [8.968, 0.791, 16.3], [1.101, 0.065, 16.068], [2.206, 7.387, 19.921], [8.788, 0.48, 18.38], [3.402, 7.232, 12.621], [5.889, 3.68, 15.682]]}, "structure_after_r2SCAN": {"cell_angstrom": [10.5, 10.5, 29.0], "elements": "Si O O Si O O Si O O O O O O O O O O O Si Si O Si O O O O Si Si O O Si O O Si Si O Si O Si Si O O O O Si Si O O O O O O O Si Si O O O Si Si Si O O Si O O O Si O O O Si O Hf Hf O Hf O O O Hf O O Hf O O O O O O Hf Hf Hf O O O O Hf O Hf Hf O O Hf Hf O O Hf O Hf Hf O Hf O Hf O Hf O O O O O Hf O O Hf O O O Hf O O O O O O O O O O O Hf O Hf O Tb Tb O O O O O Tb O Tb O Tb Tb O O O Tb O Tb", "tags": "11011001011100100110111101100100010001010000011110010010001101101000101011122212211221222112121122221112122112222112111122112212112121122122111211111111111111111111", "positions_angstrom": [[5.396, 9.758, 10.895], [3.349, 6.644, 9.779], [6.627, 9.704, 5.337], [1.254, 0.306, 11.356], [8.087, 9.025, 12.419], [6.718, 4.893, 7.531], [4.509, 2.993, 8.244], [5.854, 2.975, 9.153], [7.6, 8.615, 7.629], [-0.307, 2.412, 14.127], [0.979, 6.568, 11.115], [6.552, 9.168, 9.955], [5.556, 5.339, 5.193], [1.045, 4.351, 5.854], [4.138, 9.894, 9.85], [8.348, 3.036, 8.194], [1.243, 9.675, 5.468], [7.431, 4.599, 10.196], [0.084, 6.426, 12.507], [0.204, 8.68, 6.244], [5.145, 8.835, 12.17], [6.349, 1.237, 12.892], [9.666, 2.648, 17.613], [9.166, 5.8, 11.902], [4.457, 6.346, 7.313], [9.982, 3.249, 10.435], [2.606, 6.437, 11.236], [7.862, 9.688, 6.414], [9.864, 2.401, 6.157], [1.512, 1.804, 10.637], [4.021, 10.445, 8.353], [7.293, 3.114, 5.746], [2.915, 6.08, 5.22], [0.362, 2.321, 9.492], [3.371, 5.82, 8.376], [4.822, 3.277, 6.664], [7.117, 3.914, 8.774], [9.101, 9.397, 9.713], [1.555, 5.878, 6.11], [7.929, 6.014, 10.88], [3.652, 4.265, 8.793], [3.831, 10.454, 5.233], [1.917, 5.953, 7.691], [3.85, 1.557, 8.443], [6.113, 4.17, 6.192], [9.786, 1.168, 15.017], [8.122, 7.019, 9.647], [9.645, 10.252, 14.107], [5.96, 0.31, 14.156], [1.891, 1.73, 6.086], [5.171, 9.845, 7.372], [3.117, 4.961, 11.789], [8.015, 0.734, 6.902], [0.844, 2.901, 6.59], [8.915, 10.356, 12.636], [9.223, 9.119, 5.736], [2.683, 10.059, 7.518], [0.941, 3.118, 8.204], [0.023, 9.848, 9.13], [7.825, 8.557, 9.233], [2.395, 0.167, 6.031], [10.388, 7.614, 13.544], [5.661, 0.759, 11.481], [8.362, 2.306, 6.723], [1.246, 9.676, 10.186], [4.749, 7.971, 5.314], [0.517, 7.113, 5.852], [4.431, 6.442, 5.699], [6.628, 6.324, 11.779], [0.293, 8.938, 7.851], [10.361, 0.93, 8.802], [5.069, 9.499, 5.773], [4.395, 0.684, 19.628], [5.394, 2.324, 18.949], [8.267, 7.7, 17.814], [3.074, 9.437, 21.436], [4.191, 7.689, 21.725], [5.556, 0.686, 23.197], [3.222, 4.159, 15.465], [3.072, 5.943, 21.436], [4.189, 0.688, 21.722], [4.493, 4.147, 19.523], [7.392, 8.444, 16.087], [6.855, 9.432, 22.825], [3.074, 2.44, 21.434], [1.682, 9.263, 17.248], [8.324, 5.935, 21.436], [5.6, 2.432, 21.238], [7.999, 0.682, 23.247], [1.693, 5.899, 17.241], [5.676, 9.798, 15.934], [1.606, 9.436, 22.829], [0.458, 5.938, 19.029], [2.75, 4.19, 23.248], [9.546, 6.04, 17.46], [4.568, 2.88, 17.257], [7.999, 4.18, 23.246], [4.189, 4.191, 21.722], [8.004, 7.684, 23.253], [6.851, 2.431, 22.823], [2.294, 0.7, 16.886], [5.058, 8.283, 14.806], [5.103, 5.384, 13.853], [1.603, 2.438, 22.824], [2.867, 7.582, 17.384], [0.307, 4.188, 23.198], [8.326, 9.432, 21.436], [0.493, 9.393, 19.068], [4.524, 8.864, 17.406], [9.443, 7.684, 21.728], [9.439, 4.183, 21.723], [0.354, 9.427, 21.245], [6.854, 5.933, 22.825], [9.701, 0.636, 19.596], [5.386, 9.489, 19.117], [2.755, 7.69, 23.255], [0.54, 2.502, 19.055], [4.266, 5.963, 17.473], [7.953, 1.183, 12.647], [7.174, 5.985, 18.474], [5.602, 9.43, 21.241], [5.562, 7.684, 23.199], [2.939, 4.234, 17.466], [7.274, 4.286, 16.151], [5.557, 4.187, 23.197], [1.603, 5.939, 22.828], [6.056, 0.51, 17.7], [0.35, 2.432, 21.24], [1.677, 4.237, 19.201], [8.39, 4.254, 17.726], [5.601, 5.934, 21.24], [9.658, 9.214, 17.462], [0.352, 5.932, 21.243], [9.634, 4.304, 19.584], [7.253, 9.006, 18.906], [2.75, 0.69, 23.247], [8.323, 2.431, 21.433], [1.614, 0.657, 18.888], [0.312, 7.683, 23.204], [0.308, 0.688, 23.198], [9.641, 7.663, 19.562], [5.366, 5.932, 19.135], [4.493, 7.671, 19.616], [9.44, 0.682, 21.723], [0.816, 5.186, 13.297], [3.464, 9.242, 13.645], [5.282, 4.553, 11.918], [5.859, 2.775, 13.141], [1.795, 2.582, 17.304], [7.252, 2.795, 18.691], [3.732, 10.674, 15.605], [-0.334, 0.426, 11.742], [0.24, 8.736, 15.441], [2.2, 10.705, 12.608], [6.669, 7.745, 13.506], [2.342, 7.783, 15.283], [2.866, 5.856, 14.202], [0.412, 3.237, 12.371], [8.399, 1.144, 15.799], [0.625, 0.564, 15.798], [1.706, 7.654, 19.126], [8.289, 0.788, 17.894], [2.968, 7.41, 12.461], [5.453, 3.653, 15.257]]}, "notes_on_the_results": {"known_limit": "Where our DFT code holds a lanthanide's 4f shell in the core, it uses pslibrary's PAW files with an added f projector. That projector was set by agreement with VASP, so a repeat in VASP isn't wholly independent. "}, "run_times": ["melt and quench of 2 cells with the learned potential PET-MAD, 64 runs (164 atoms): 2,140 to 5,360 s each on 4 vCPUs (AMD EPYC, Intel Xeon).", "r²SCAN relaxation in our DFT code, 128 runs (164 atoms): 125 to 1,209 s each on 16 vCPUs (AMD EPYC, Intel Xeon).", "HSE06 single point in our DFT code, 4 runs (164 atoms): 485 to 1,834 s each on 16 vCPUs (AMD EPYC, Intel Xeon)."]}